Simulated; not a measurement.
{"molecule": "CuCl(OH2)", "what": "The cross section and rate for the ionisation of aquachlorocopper by electrons, with its polarisability, in the gas", "formula": "H2ClCuO", "ligands": {"OH2": "aqua"}, "about": "Each species is calculated as one molecule in vacuum, in its lowest form found. Molecules are chosen to fill series, and some have never been made.", "series": ["The ions of MCl(OH2), in the gas", "The ions of Cu(OH2)X, in the gas", "The ions of CuClL (L neutral), in the gas"], "method": {"structure": "The lowest form found of the neutral, a singlet, from starts that the learned potential OrbMol-v2 proposed. It was relaxed in ωB97X-D3(BJ), in PySCF.", "cross_section": "The binary-encounter-Bethe (BEB) model of Kim and Rudd (Phys. Rev. A 50, 3954), a formula with no fitted constant, on the binding and kinetic energies of Hartree–Fock orbitals from PySCF 2.15.1. Those are in def2-TZVP. The level with the largest share (82%) of the orbital that ωB97X-D3(BJ)'s ion lacks is moved to ωB97M-V's vertical ionisation energy, as is any that lies above that, and the others keep Hartree–Fock's energies, which are often too deep. The rates depend strongly on those levels, so they're rougher than the peak. It's the total over all the ions that a collision gives, but leaves out excitation followed by autoionisation. Orbitals of like energies are listed together. Atoms beyond Ne have that basis uncontracted, and SBKJC core potentials, after Huo and Kim (Chem. Phys. Lett. 319, 576). Ionisation from those cores is left out.", "on_G₀W₀'s_levels": "The same sum, on ωB97X-D3(BJ)'s orbitals in that basis, with their binding energies from PySCF's G₀W₀ (density-fitted, by analytic continuation), and with no level moved. Each estimates a band of the photoelectron spectrum, without spin–orbit coupling, though beyond about 20 eV a real band often breaks up into satellites. Levels that DFT puts deeper than 40 eV only keep DFT's energies, and are marked so. A level's make-up is Löwdin's, in the free atoms' orbitals.", "dipole_and_polarisability": "ωB97M-V without its VV10 term, in PySCF, with all electrons in x2c-TZVPPall and diffuse functions. The polarisability is the electronic part alone, from the dipole in small static fields."}, "checks_against_measurements": ["On 1 measured peak cross section of a transition metal's compound, BEB on Hartree–Fock's levels is off by 0.30 Å² (2.0%), but that is too few to judge. BEB on G₀W₀'s levels is off by 9.7%.", "The rates, and the cross sections away from the peak, aren't checked.", "On 23 measured first photoelectron bands of transition metals' compounds (mostly closed shells), G₀W₀ is off by a mean of 0.25 eV (2.6%) and at most 0.7 eV, which passes the limit of 5% that was set beforehand. Their deeper levels aren't checked.", "On 16 measured polarisabilities (of hydrides, halides, three metallocenes and OsO4), ωB97M-V is off by a mean of 0.31 Å³ (3.6%), which passes the limit of 6% that was set beforehand, as do its trends. It had no case like this one, so this counts as unchecked."], "doubts": ["Some of these results are doubtful; see the notes after them."], "vertical_ionisation_energy_eV": {"ωB97M-V": 9.13, "PBE0-D3(BJ)": 8.97, "r²SCAN-D4": 8.83, "B2GP-PLYP-D3(BJ)": 9.99, "CCSD(T)": 9.55}, "Hartree–Fock_orbitals_[binding_eV,kinetic_eV,electrons]": [[9.9, 41.7, 4, "moved to the ionisation energy"], [10.3, 82.5, 2], [13.0, 166.8, 2], [13.7, 248.1, 6], [13.9, 237.3, 2], [17.2, 69.8, 2], [19.5, 62.7, 2], [22.4, 49.9, 2], [26.5, 16.0, 2], [39.6, 71.8, 2], [92.0, 137.2, 6], [140.7, 72.1, 2], [562.5, 794.4, 2]], "BEB_cross_section_Å²": {"10 eV": 0.239, "12 eV": 0.918, "15 eV": 1.97, "20 eV": 3.59, "30 eV": 5.97, "50 eV": 8.22, "70 eV": 8.92, "100 eV": 9.01, "200 eV": 7.82, "500 eV": 5.11, "1000 eV": 3.27}, "its_peak": {"eV": 88, "Å²": 9.04}, "BEB_rate_coefficient_for_Maxwellian_electrons_m³_per_s": {"kT = 2 eV": {"value": 4.1e-16, "with_the_methods'_highest_and_lowest_ionisation_energies": [2.6e-16, 4.9e-16]}, "kT = 3 eV": {"value": 2.7e-15, "with_the_methods'_highest_and_lowest_ionisation_energies": [2e-15, 3e-15]}, "kT = 5 eV": {"value": 1.4e-14, "with_the_methods'_highest_and_lowest_ionisation_energies": [1.2e-14, 1.6e-14]}, "kT = 10 eV": {"value": 6.5e-14, "with_the_methods'_highest_and_lowest_ionisation_energies": [5.7e-14, 6.8e-14]}}, "on_G₀W₀'s_levels": {"G₀W₀_levels_[binding_eV,kinetic_eV,electrons,make-up]": [[9.1, 154.0, 2, "54% Cu 3d, 25% Cl 3p"], [9.2, 97.5, 4, "72% Cl 3p, 26% Cu 3d"], [10.2, 258.7, 4, "100% Cu 3d"], [10.8, 182.8, 4, "72% Cu 3d, 27% Cl 3p"], [11.4, 93.1, 2, "63% Cl 3p, 31% Cu 3d"], [15.7, 66.3, 2, "94% O 2p"], [18.2, 62.1, 2, "81% O 2p"], [21.6, 50.9, 2, "70% O 2p, 27% H 1s"], [22.5, 16.1, 2, "93% Cl 3s"], [35.2, 72.4, 2, "71% O 2s, 24% H 1s"], [78.7, 137.0, 6, "100% Cu 3p", "DFT's"], [122.5, 71.9, 2, "100% Cu 3s", "DFT's"], [526.0, 793.9, 2, "100% O 1s", "DFT's"]], "BEB_cross_section_Å²": {"10 eV": 0.156, "12 eV": 0.746, "15 eV": 1.78, "20 eV": 3.35, "30 eV": 5.84, "50 eV": 8.37, "70 eV": 9.31, "100 eV": 9.65, "200 eV": 8.72, "500 eV": 5.87, "1000 eV": 3.79}, "its_peak": {"eV": 102, "Å²": 9.65}, "BEB_rate_coefficient_for_Maxwellian_electrons_m³_per_s": {"kT = 2 eV": 3.4e-16, "kT = 3 eV": 2.4e-15, "kT = 5 eV": 1.3e-14, "kT = 10 eV": 6.3e-14}, "agreement": "Its first level, at 9.13 eV, is 1% below ωB97M-V's vertical ionisation energy without its spin–orbit shift. Its peak is 7% above that on Hartree–Fock's levels, and its rate at kT = 3 eV is 12% below theirs."}, "in_ωB97M-V": {"dipole_moment_D": 8.48, "mean_polarisability_Å³": 6.88}, "atoms_in_ωB97X-D3(BJ)_Å": "Cu 0.000 0.000 0.000; Cl 1.959 -0.543 -0.450; O -1.856 0.491 0.440; H -2.536 -0.120 0.137; H -2.033 0.681 1.367", "notes_on_the_results": {"doubts": ["ωB97M-V is 0.42 eV from CCSD(T) for the vertical ionisation energy, so the main value is unsure.", "The double hybrid lies 0.86 eV outside the other functionals' range for the vertical ionisation energy. Either side may be wrong, as where one determinant describes a species badly.", "In B2GP-PLYP-D3(BJ) and CCSD(T), CuCl(OH2)⁺ at the neutral's structure slid away from the electronic state that it started in."]}, "run_times": ["ωB97X-D3(BJ) relaxations of a neutral species, with its vibrations, and its single points in four functionals and with spin–orbit coupling, and its ions at that structure, its Hartree–Fock orbitals and its dipole in small fields, in PySCF (5 atoms): 228 s on 4 vCPUs (Intel Xeon).", "ωB97X-D3(BJ) single points of a neutral and its cation, with the neutral's Hartree–Fock orbitals and G0W0 levels, in PySCF (5 atoms): 31 s on 4 vCPUs (Intel Xeon)."]}